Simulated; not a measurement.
{"formula": "BaSbSe2F", "space_group": "P4/nmm", "property": "refractive index and optical absorption", "method": {"name": "r²SCAN with spin–orbit coupling, by independent particles, with the shift that would give HSE06's gap without the coupling, and without excitons, local fields or phonons", "program": "dft"}, "notes": ["Optical spectrum by independent particles, in the DFT code with r²SCAN and spin–orbit coupling, on the structure that r²SCAN+rVV10 relaxed, without excitons, local fields or phonons. Each transition is smeared by 0.1 eV, which limits how well an onset is placed.", "The remaining notes are on the crystal's structure and ground state.", "The ground state's two gaps alone don't show whether spin–orbit coupling has inverted the bands."], "caution": "Some of these results are doubtful; see the notes after them.", "values": {"refractive_index_at_589_nm": null, "onset_of_direct_absorption_at_1_per_μm_eV": null}, "structure": {"origin_choice": 2, "cell": {"a": 4.2, "c": 14.651}, "sites": [["Ba", "2c", 0.25, 0.25, 0.1075], ["Sb", "2c", 0.25, 0.25, 0.6253], ["Se", "2c", 0.25, 0.25, 0.3915], ["Se", "2c", 0.25, 0.25, 0.797], ["F", "2a", 0.75, 0.25, 0]], "relaxed_in": "r²SCAN+rVV10", "starting_structure": "a calculated one from the Open Quantum Materials Database"}, "ground_state": {"method": "r²SCAN+rVV10", "program": "dft", "energy_above_hull_meV_per_atom": 53, "magnetic_order": "none"}, "notes_on_the_results": {"notes": ["Since the unshifted direct gap with the coupling is so narrow, none of the figures in these notes is given as a value.", "Every transition is moved up by 0.14 eV, which without the coupling would make the least direct gap 0.31 eV, as in HSE06. The coupling narrows r²SCAN's least direct gap by 0.10 eV, to 0.07 eV, which the shift makes 0.21 eV. It narrows r²SCAN's band gap by 0.10 eV, and the same change turns the 0.31 eV in HSE06 into 0.21 eV.", "Averaged over polarisations, absorption reaches 1 per μm (10⁴ cm⁻¹) at 0.21 eV, which is at the band gap of 0.21 eV, and 10 per μm at 0.60 eV. At 589 nm (2.10 eV) it is 64 per μm.", "Some polarisation reaches 1 per μm at 0.21 eV, and at 1.51 eV all of them do, a spread of 1.30 eV. By axis, it is first reached at 0.21 eV across c and 1.51 eV along c.", "Up to 7 eV, the mean ε₂, smoothed by 0.1 eV, has peaks of 35 at 1.2 eV, 15 at 2.0 eV and 7.6 at 4.4 eV.", "With the ions held, the mean permittivity is 35.94 in the static limit, for a long-wave index of 5.99 and a birefringence of 4.294. At 589 nm the mean refractive index is 2.54 (2.74 across c and 2.83 along c), with a birefringence of 0.089. That photon's energy lies above the direct gap, so the index there is the real part of a complex one, and can change fast with the wavelength. The mean index doesn't rise from 656 nm to 486, where it is 2.97 and 1.44, so it has no Abbe number.", "Sunlight (AM1.5G) offers 69.0 mA/cm² above the band gap of 0.21 eV, of which a film 500 nm thick on a mirror, with no reflection at its front, absorbs 69.0. With only the radiative loss of a perfect absorber with that gap, the film's efficiency would be 1.7%.", "Without the coupling, by the same functional and shift, absorption would reach 1 per μm at 0.31 eV, which is at its band gap of 0.31 eV; the spread between polarisations would be 1.25 eV; at 589 nm the absorption would be 76 per μm and the index 2.69; the film's efficiency would be 5.3%.", "The shift exceeds the unshifted direct gap with the coupling, so the strength of the absorption near the edge is uncertain. With the coupling the unshifted direct gap is under 0.15 eV. In this sum one k-point at so narrow a gap stands for its whole cell of the mesh, or is missed, so the absorption near the edge and the permittivity can be out several times over.", "The remaining notes are on the crystal's structure and ground state.", "The crystal lies 53 meV per atom above another structure of this formula, a measured one (COD 1101163) in space group P-1.", "In r²SCAN+rVV10, a gap as narrow as this crystal's is often half the real one, or less."], "on_the_method": {"known_error": "Our tests don't cover a spectrum that fails its checks."}}, "run_times": {"this_property": ["r²SCAN single point, 2 runs (10 atoms): 5 s (32 k-points) and 11 s (243 k-points) on 4 vCPUs (AMD EPYC).", "r²SCAN single point with band energies (10 atoms, 128 k-points, bands at 79 k-points): 11 s on 16 vCPUs (AMD EPYC).", "r²SCAN single point with band energies, 5 runs (10 atoms, 128 k-points): from 13 s (bands at 14 k-points) to 20 s (bands at 37 k-points) on 4 vCPUs (AMD EPYC), summing to 90 s.", "HSE06 single point with band energies, 4 runs (10 atoms, 98 k-points): from 35 s (bands at 3 k-points) to 47 s (bands at 17 k-points) on 16 vCPUs (AMD EPYC), summing to 2.8 min.", "r²SCAN+SOC single point with band energies (10 atoms, 64 k-points, with a search for the band edges over many further k-points): 25 s on 16 vCPUs (AMD EPYC).", "r²SCAN+SOC ground state and band symmetries (10 atoms, 72 k-points): 49 s on 16 vCPUs (AMD EPYC).", "r²SCAN+SOC single point with independent-particle optics (10 atoms, 200 k-points, 5,400-point k-mesh for the optics, 244 bands): 11 min on 16 vCPUs (AMD EPYC).", "r²SCAN single point with independent-particle optics (10 atoms, 200 k-points, 5,400-point k-mesh for the optics, 122 bands): 67 s on 16 vCPUs (AMD EPYC).", "r²SCAN single point with independent-particle optics (10 atoms, 144 k-points, 122 bands, k·p interpolation between the k-points): 78 s on 4 vCPUs (AMD EPYC).", "Together these used 4.6 vCPU-hours."]}}